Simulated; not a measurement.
{"formula": "Y6C4Te", "space_group": "Cmcm", "property": "relaxed structure and formation energy", "method": {"name": "r²SCAN", "program": "dft", "known_error": "On alloys and other crystals with few anions or none in our tests, it missed measured formation enthalpies by 0.05 eV per atom and volumes by 1.5% on average. Its competing phases and elements may have used any of our builds. Put on one zero, their energies agreed within 0.13 meV per atom in nine of ten, but about one magnetic run in fifty ended in another state."}, "notes": ["A learned potential took the relaxation's first steps, and DFT finished it. No distortion of lower symmetry was looked for, except any that an order of spins or orbitals brings, so the crystal may be unstable against one.", "The values with spin–orbit coupling rest on a further run, with no atom moved. All the others leave it out.", "The hull is built from a list of measured and predicted phases of these elements, in the same method. Most of those were relaxed by a learned potential and then loosely by DFT, which in a few left the potential's cell as it was.", "In our tests the cohesive energies of 22 transition metals missed by 0.4 eV per atom on average, and a compound carries its elements' errors in proportion.", "The states at the Fermi level are averaged over about 0.1 eV.", "A label such as Y1 counts that element's sites, in the structure's order.", "The formation energy is relative to hcp Y (ferromagnetic in r²SCAN, unlike the real metal; the moments lower that metal by about 40 meV per Y atom), graphite and trigonal Te.", "Our list of phases has no other structure of this formula, so none was compared."], "values": {"formation_energy_eV_per_atom": -0.628, "energy_above_hull_meV_per_atom": 54, "cohesive_energy_eV_per_atom": 5.85, "band_gap_eV": 0.0, "states_at_fermi_level_per_eV_per_atom": 0.22, "unenhanced_sommerfeld_coefficient_mJ_per_K2_per_mol_of_atoms": 0.51, "density_g_per_cm3": 5.4, "volume_Å3_per_atom": 19.83, "magnetic_order": "none", "formation_energy_with_spin_orbit_eV_per_atom": -0.627, "band_gap_with_spin_orbit_eV": 0.0, "states_at_fermi_level_with_spin_orbit_per_eV_per_atom": 0.22, "dimensions_of_bonding": 3, "is_polar": false, "nearest_neighbours_Å": {"Y–C": 2.33, "Y–Te": 3.0}, "neighbours": {"Y1": "6 C (4 at 2.64 and 2 at 2.69 Å) and 12 Y at 3.36 to 3.74 Å [YC₆ octahedron]", "Y2": "2 C at 2.42 Å (145° apart), 2 Te at 3.00 Å and 4 Y at 3.54 Å [1 more Te at 3.79 Å]", "Y3": "5 C (1 at 2.49, 2 at 2.61 and 2 at 2.68 Å), 10 Y at 3.43 to 3.74 Å and 1 Te at 3.61 Å [YC₅Te octahedron, angles 84 to 94°]", "Y4": "3 C (1 at 2.33 and 2 at 2.43 Å), 2 Te at 3.14 Å and 5 Y (2 at 3.36, 1 at 3.43 and 2 at 3.54 Å)", "C1 and C2": "6 Y at 2.33 to 2.69 Å", "Te": "8 Y (2 at 3.00, 4 at 3.14 and 2 at 3.61 Å)"}, "lowest_mixture_of_other_formulas": [{"formula": "Y6C3Te2", "space_group": "C2/m", "share_of_atoms": 0.5, "formation_energy_eV_per_atom": -0.917, "structure_is_from": "Alexandria"}, {"formula": "Y3C4", "space_group": "P4/mnc", "share_of_atoms": 0.255, "formation_energy_eV_per_atom": -0.475, "structure_is_from": "the Materials Project"}, {"formula": "Y2C", "space_group": "R-3m", "share_of_atoms": 0.245, "formation_energy_eV_per_atom": -0.418, "structure_is_from": "the Materials Project"}], "energy_above_that_mixture_meV_per_atom": 54}, "structure": {"cell": {"a": 3.735, "b": 12.27, "c": 19.041}, "sites": [["Y", "4a", 0, 0, 0], ["Y", "4c", 0, 0.1488, 0.25], ["Y", "8f", 0, 0.2761, 0.576], ["Y", "8f", 0, 0.4657, 0.1452], ["C", "8f", 0, 0.0903, 0.1288], ["C", "8f", 0, 0.363, 0.042], ["Te", "4c", 0, 0.84, 0.25]], "relaxed_in": "r²SCAN", "before_relaxation": {"source": "a calculated one from the Alexandria database", "space_group": "Cmcm", "cell": {"a": 3.729, "b": 12.276, "c": 19.138}, "sites": [["Y", "4a", 0, 0, 0], ["Y", "4c", 0, 0.1471, 0.25], ["Y", "8f", 0, 0.2764, 0.5764], ["Y", "8f", 0, 0.4654, 0.1455], ["C", "8f", 0, 0.0907, 0.1278], ["C", "8f", 0, 0.3629, 0.0419], ["Te", "4c", 0, 0.8398, 0.25]]}}, "notes_on_the_results": {"notes": ["Through its 2 to 6 C and 0 to 2 Te, each Y shares edges with 6 to 12 Y, and corners with 6 to 12 Y (Y–C/Te–Y 77 to 177°).", "No lower state came from starting with parallel or opposed spins."]}, "run_times": {"relaxation_and_ground_state": ["The learned potential PET-MAD, first guess at the structure, which DFT may not use (22 atoms): 17 s on 4 vCPUs (AMD EPYC).", "r²SCAN single point, 3 runs (22 atoms): from 25 s (80 k-points, light settings) to 35 s (24 k-points, spin-polarised) on 4 vCPUs (Intel Xeon), summing to 87 s.", "r²SCAN single point, 9 runs: from 12 s (22 atoms, 80 k-points, spin-polarised, light settings) to 98 s (44 atoms, 48 k-points, spin-polarised, light settings) on 16 vCPUs, summing to 5.7 min.", "r²SCAN relaxation (22 atoms, 80 k-points, 6 steps): 18 s on 16 vCPUs (Intel Xeon).", "r²SCAN single point with band energies (22 atoms, 96 k-points, bands at 126 k-points): 33 s on 16 vCPUs (Intel Xeon).", "r²SCAN single point with density of states (22 atoms, 54 k-points, 432-point k-mesh for the density of states): 19 s on 16 vCPUs (Intel Xeon).", "r²SCAN+SOC single point with density of states (22 atoms, 54 k-points, 432-point k-mesh for the density of states): 65 s on 16 vCPUs (Intel Xeon).", "Together these used 2.2 vCPU-hours."]}}